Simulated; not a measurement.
{"formula": "BaAu2GeS4", "space_group": "I222", "property": "Raman spectrum", "method": {"name": "harmonic modes at Γ, from force constants by displacements in r²SCAN+rVV10, and Born charges and Raman tensors by perturbation theory in r²SCAN, with Placzek's formula for a powder's areas at 532 nm and 300 K, off resonance", "program": "The DFT code, with our own scripts for the modes, their symmetries and their areas", "known_error": "In our tests on 40 insulators, half of 110 measured Raman lines were met within 1.4%, and nine in ten within 7%; the line of largest area was the one that is measured strongest in 8 of 10 crystals (whose spectra we took from memory), and no efficiency was set against a measured one."}, "notes": ["Strongest means of largest area. Widths aren't calculated, and a narrow line may stand taller.", "Only a few kinds of bond are examined in naming a mode's motion, so it may also stretch others.", "Stability away from Γ wasn't calculated.", "The values leave out spin–orbit coupling."], "caution": "Some of these results are doubtful; see the notes after them.", "values": {"lines_allowed_by_symmetry": 21, "strongest_line_cm-1": 54, "strongest_line_percent_of_area": 29, "strongest_line_efficiency_1e-9_per_cm_per_sr": 2700, "total_efficiency_1e-9_per_cm_per_sr": 9300, "lines": [{"frequency_cm-1": 38, "symmetry": "B3", "area_percent_of_strongest": null, "kinetic_energy_and_motion": "Ba 55%, Au 30%"}, {"frequency_cm-1": 40, "symmetry": "B2", "area_percent_of_strongest": null, "kinetic_energy_and_motion": "Ba 62%, Au 27%"}, {"frequency_cm-1": 54, "symmetry": "B3", "area_percent_of_strongest": 100, "kinetic_energy_and_motion": "Au 81%, Ba 18%"}, {"frequency_cm-1": 69, "symmetry": "B1", "area_percent_of_strongest": 3, "kinetic_energy_and_motion": "Ba 51%, Au 40%"}, {"frequency_cm-1": 76, "symmetry": "B2", "area_percent_of_strongest": 12, "kinetic_energy_and_motion": "Au 89%"}, {"frequency_cm-1": 88, "symmetry": "B2", "area_percent_of_strongest": "<1", "kinetic_energy_and_motion": "Ge 47%, S 28%"}, {"frequency_cm-1": 89, "symmetry": "A", "area_percent_of_strongest": 15, "kinetic_energy_and_motion": "Au 100%"}, {"frequency_cm-1": 122, "symmetry": "B1", "area_percent_of_strongest": "<1", "kinetic_energy_and_motion": "Ge 40%, S 28%, Ba 26%"}, {"frequency_cm-1": 148, "symmetry": "B3", "area_percent_of_strongest": "<1", "kinetic_energy_and_motion": "S 64%, Ge 22%"}, {"frequency_cm-1": 162, "symmetry": "B2", "area_percent_of_strongest": "<1", "kinetic_energy_and_motion": "S 90%"}, {"frequency_cm-1": 164, "symmetry": "B3", "area_percent_of_strongest": 3, "kinetic_energy_and_motion": "S 49%, Ge 38%"}, {"frequency_cm-1": 194, "symmetry": "A", "area_percent_of_strongest": 6, "kinetic_energy_and_motion": "S 100%"}, {"frequency_cm-1": 210, "symmetry": "B1", "area_percent_of_strongest": 1, "kinetic_energy_and_motion": "S 82%"}, {"frequency_cm-1": 308, "symmetry": "B1", "area_percent_of_strongest": 10, "kinetic_energy_and_motion": "S 98%; stretches Au–S"}, {"frequency_cm-1": 311, "symmetry": "A", "area_percent_of_strongest": 88, "kinetic_energy_and_motion": "S 100%; stretches Au–S"}, {"frequency_cm-1": 317, "symmetry": "B3", "area_percent_of_strongest": 7, "kinetic_energy_and_motion": "S 80%, Au 17%; stretches Au–S"}, {"frequency_cm-1": 326, "symmetry": "B2", "area_percent_of_strongest": 7, "kinetic_energy_and_motion": "S 77%, Au 16%; stretches Au–S"}, {"frequency_cm-1": 340, "symmetry": "A", "area_percent_of_strongest": 86, "kinetic_energy_and_motion": "S 100%; stretches Ge–S"}, {"frequency_cm-1": 368, "symmetry": "B3", "area_percent_of_strongest": 5, "kinetic_energy_and_motion": "S 74%, Ge 25%; stretches Ge–S"}, {"frequency_cm-1": 371, "symmetry": "B2", "area_percent_of_strongest": 2, "kinetic_energy_and_motion": "S 68%, Ge 31%; stretches Ge–S"}, {"frequency_cm-1": 375, "symmetry": "B1", "area_percent_of_strongest": 1, "kinetic_energy_and_motion": "S 69%, Ge 31%; stretches Ge–S"}], "optical_modes_by_where_symmetry_allows_them": {"Raman": "4A", "Raman and infrared": "5B1 + 6B2 + 6B3"}, "mean_electronic_permittivity": 6.25}, "structure": {"cell": {"a": 6.365, "b": 7.697, "c": 8.048}, "sites": [["Ba", "2a", 0, 0, 0], ["Au", "4j", 0, 0.5, 0.1805], ["Ge", "2c", 0, 0, 0.5], ["S", "8k", 0.1976, 0.1696, 0.6636]], "relaxed_in": "r²SCAN+rVV10", "starting_structure": "a calculated one, made by putting other elements into a structure from the Materials Project or the Crystallography Open Database and relaxing it with the learned potential PET-OMat"}, "ground_state": {"method": "r²SCAN+rVV10", "program": "dft", "energy_above_hull_meV_per_atom": 16, "magnetic_order": "none"}, "notes_on_the_results": {"notes": ["Its lines under 50 cm⁻¹ aren't counted among the strongest, in the shares or in the efficiencies. They lie close to the laser's own line, and their areas go nearly as the inverse square of an unsure frequency. As calculated, and in percent of the strongest line above 50 cm⁻¹, those areas are 44 at 38 and 16 at 40 cm⁻¹.", "The line at 311 cm⁻¹ is 88% as strong as the strongest, so a small error could make them change places.", "In the vibration at 54 cm⁻¹, with the largest move of an atom taken as 0.1 Å, the first-order changes of length include −0.04 to +0.04 Å for Ba–S (3.26 to 3.45 Å long, and changing most at 3.45).", "With a least direct gap of only 1.16 eV in r²SCAN+rVV10, the Raman strengths are rough, and in our test a gap of 1.2 eV gave ZnO the wrong strongest line. They grow fast as a gap narrows, so any error in the gap shows in them, and a laser of 2.33 eV that is near the real gap, or above it, gives other strengths, by resonance.", "Polar modes are given at their transverse frequencies, with only the Raman area that is scattered within about 15 cm⁻¹ of those. Their longitudinal and oblique waves scatter at other frequencies, up to 388 cm⁻¹, and are left out of the lines, the total and the shares.", "The remaining notes are on the crystal's structure and ground state.", "The crystal lies 16 meV per atom above another structure of this formula, one built by analogy with a form of BaAu₂SnS₄, in space group C222_1.", "At its size, the gap in r²SCAN+rVV10 is typically 20 to 40% too narrow, by our tests, and can be under half the real one."]}, "run_times": {"this_property": ["r²SCAN+rVV10 finite-difference Γ-point phonons with their ground state (8 atoms, 5×5×5 k-mesh): 46 s on 16 vCPUs (AMD EPYC).", "r²SCAN DFPT permittivity and Born charges with their ground state (8 atoms, 5×5×5 k-mesh, further k-points of its own for the field's response): 24 s on 16 vCPUs (AMD EPYC).", "r²SCAN DFPT Raman tensors and χ⁽²⁾ with their ground state (8 atoms, 4×4×4 k-mesh, 7×7×7 k-mesh for the density and further k-points of its own for the field's response): 4.2 min on 16 vCPUs (Intel Xeon).", "Together these used 86 vCPU-minutes."]}}